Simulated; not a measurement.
{"formula": "Mo3Te4Se2", "space_group": "P3m1", "property": "Bader charges", "method": {"name": "r²SCAN+rVV10, with Bader's analysis of the density", "program": "our DFT code", "known_error": "In our tests on over 100 crystals, our DFT code's and VASP's mean charges of an element differed by 0.01 e in the median, and by about 0.3 e at most, in perchlorates, where our DFT code's match a calculation with all the electrons."}, "notes": ["Sites are numbered by element in the order of the structure's list, and are given only where an element's atoms differ by 0.05 e or more.", "A Bader charge is not an oxidation state: in a salt it's usually smaller, and in an alloy it also counts how the atoms share the space.", "Our own script averages the atoms' charges, and gives any maximum of the density on a bond between two like atoms of a non-metal or metalloid to those atoms.", "The values leave out spin–orbit coupling."], "caution": "The crystal's structure or ground state is in some doubt; see the notes after the results.", "structure": {"cell": {"a": 3.457, "c": 21.417}, "sites": [["Mo", "1a", 0, 0, 0], ["Mo", "1a", 0, 0, 0.3479], ["Mo", "1b", "1/3", "2/3", 0.6648], ["Te", "1a", 0, 0, 0.5795], ["Te", "1a", 0, 0, 0.7501], ["Te", "1b", "1/3", "2/3", 0.0853], ["Te", "1b", "1/3", "2/3", 0.9147], ["Se", "1b", "1/3", "2/3", 0.2728], ["Se", "1b", "1/3", "2/3", 0.4232]], "relaxed_in": "r²SCAN+rVV10", "starting_structure": "a calculated one from the Alexandria database"}, "values": {"mean_charges_e": {"Mo": 0.8, "Te": -0.32, "Se": -0.57}, "charges_of_unlike_sites_e": {"Mo1": 0.65, "Mo2": 1.11, "Mo3": 0.65}, "mean_basin_volumes_Å3": {"Mo": 15.4, "Te": 30.2, "Se": 27.4}}, "ground_state": {"method": "r²SCAN+rVV10", "program": "our DFT code", "energy_above_hull_meV_per_atom": 38, "magnetic_order": "none"}, "notes_on_the_results": {"notes": ["The remaining notes are on the crystal's structure and ground state.", "In r²SCAN+rVV10, a gap as narrow as this crystal's is often half the real one, or less."]}, "run_times": {"this_property": ["Our DFT code, r²SCAN+rVV10 single point with Bader charges (9 atoms, 225 k-points): 47 s on 4 vCPUs (AMD EPYC)."]}}